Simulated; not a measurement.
{"material": "amorphous Sn₆₉Ga₂₅In₆ oxide", "family": "amorphous oxide semiconductors", "design": {"base": "Sn", "second": "Ga", "second_percent": 25, "third": "In", "third_percent": 6, "fourth": null, "fourth_percent": 0}, "nominal_atomic_percent": {"Ga": 8.79, "In": 2.11, "O": 64.85, "Sn": 24.25}, "method": "One cell of this glass, which learned potentials quenched from the melt and DFT then relaxed. One cell's values scatter about the glass's. Springs kept the hot anions from pairing. So fast a quench leaves more disorder than a real glass has, and the composition may really crystallise or unmix. VASP then calculated the cells in r²SCAN+rVV10 at one k-point, without spin. A cell counts as relaxed if no force is over 0.15 eV/Å. A learned potential proposes how the ions follow a strain or a field, and directions in which it slides are pinned. That can leave one cell's modulus a fifth too high. The moduli are Voigt's averages, an upper bound. Neighbours are counted within 1.32 times the cation's usual distance to its three nearest anions, and their means are over the cations. The mean bond length averages each kind of bond's median. The formation energy is from the elements' crystals and molecules, whose runs had their own cutoff and k-meshes, with no correction. The electrons' responses are plain r²SCAN's. ε∞ is from our DFT code, by perturbation theory on a 3×3×3 mesh, with the cells as VASP had relaxed them. The ions' part of κ is VASP's, with Born charges from a finite field at one k-point. The spectrum is VASP's, of independent electrons on a 3×3×3 mesh, with the empty bands raised by HSE06's shift. Tauc's line is fitted where α is 30,000 to 200,000 per cm, and no gap is given where it ends well below the cells' lowest transitions. The index is at 633 nm, from our DFT code's ε∞, with that spectrum's dispersion.", "check_against_measurements": {"summary": "Against measurements on dense films and bulk glasses of oxides and oxynitrides, this method's mean error, and its root-mean-square error in a change, were: density 1% low and 5% (45 cases); Young's modulus 18% low and 21% (29 cases); index 1% high and 3% (34 cases); dielectric constant κ 3% low and 37% (76 cases); Tauc gap 13% low and 23% (31 cases, and 1 with no value). Over amorphous materials of all sorts, they were 1% high and 2% for 50 bond lengths, and 1% high and 13% for 53 coordination numbers. No formation energy or thermal conductivity was compared. Those cases had ε∞ from VASP's finite field at one k-point, so the index and κ with our DFT code's ε∞ haven't been compared with measurements.", "properties": {"density": {"bar": "met", "least_change_taken_as_resolved": "12%"}, "Young's modulus": {"bar": "missed, with an error in a change of 21% (23% among films), against a bar of 11% and 64% for predicting no change", "least_change_taken_as_resolved": "26%"}, "refractive index": {"bar": "missed, with an error in a change of 4.1% among films, against a bar of 3.5% and 19% for predicting no change", "least_change_taken_as_resolved": "7%"}, "dielectric constant κ": {"bar": "missed, with an error in a change of 37% (45% among films), against a bar of 15% and 90% for predicting no change", "least_change_taken_as_resolved": "57%"}, "mean bond length": {"bar": "missed, with an error in a change of 2.7% among films, against a bar of 2% and 22% for predicting no change", "least_change_taken_as_resolved": "4%"}, "mean coordination number": {"bar": "missed, with an error in a change of 13% (15% among films), against a bar of 10% and 69% for predicting no change", "least_change_taken_as_resolved": "17%"}}}, "atoms_in_the_cell": {"Ga": 8, "In": 2, "O": 63, "Sn": 24}, "density_g_per_cm3": 6.298, "youngs_modulus_gpa": 136.733, "mean_coordination": 5.559, "mean_bond_length_angstrom": 2.038, "formation_energy_ev_per_atom": -1.787, "static_dielectric_constant": 12.762, "refractive_index": 2.103, "bulk_modulus_gpa": 118.482, "shear_modulus_gpa": 52.282, "electronic_dielectric_constant": 4.199, "hse06_gap_between_levels_at_gamma_ev": 2.35, "failures": [], "structure_from_the_learned_potential": {"cubic_cell_side_angstrom": 10.708, "positions_angstrom": {"Ga": [[6.811, 7.259, 1.447], [5.015, 10.163, 6.98], [6.692, 5.672, 8.84], [3.12, 8.645, 9.26], [3.243, 1.873, 8.594], [5.308, 4.789, 1.166], [0.498, 3.184, 7.707], [2.69, 3.655, 6.062]], "In": [[6.251, 10.192, 1.545], [9.185, 0.808, 9.474]], "O": [[8.018, 5.598, 10.079], [0.987, 7.118, 5.657], [3.799, 4.76, 7.304], [4.26, 10.096, 2.418], [2.811, 8.117, 3.665], [9.961, 2.291, 6.482], [0.726, 7.361, 0.547], [6.264, 8.502, 0.178], [8.916, 4.933, 5.711], [9.641, 10.482, 7.54], [7.216, 5.4, 1.971], [2.382, 1.602, 10.254], [0.106, 8.703, 2.92], [2.139, 2.254, 7.21], [1.923, 3.284, 4.36], [2.342, 5.846, 2.762], [3.528, 5.98, 5.273], [8.763, 8.273, 9.387], [5.118, 0.784, 0.33], [1.685, 4.17, 9.277], [7.507, 1.736, 5.877], [3.305, 1.885, 2.617], [1.789, 8.903, 7.849], [1.342, 0.244, 1.84], [6.457, 3.298, 0.446], [8.468, 9.674, 4.836], [7.786, 2.402, 8.709], [6.827, 9.584, 7.006], [10.288, 5.598, 3.295], [0.015, 2.132, 9.161], [4.8, 0.984, 8.018], [10.18, 4.693, 0.335], [4.659, 4.536, 3.053], [1.926, 0.157, 4.773], [3.493, 4.351, 0.689], [8.605, 10.324, 1.765], [8.724, 7.464, 1.362], [4.486, 3.091, 9.231], [9.176, 2.085, 0.583], [8.413, 7.147, 4.292], [9.335, 7.716, 6.753], [8.691, 3.451, 2.691], [5.304, 5.624, 10.016], [5.938, 6.755, 5.095], [6.729, 8.595, 2.833], [7.239, 0.082, 9.728], [6.754, 1.248, 2.97], [4.758, 9.167, 8.629], [6.685, 7.182, 7.82], [6.772, 4.013, 4.682], [4.493, 3.135, 5.496], [3.144, 6.87, 8.623], [6.612, 4.481, 7.426], [5.006, 6.719, 1.678], [10.05, 1.157, 3.923], [5.02, 0.309, 5.182], [1.134, 4.608, 6.618], [10.652, 9.995, 9.981], [3.927, 8.875, 6.021], [0.146, 6.801, 8.645], [9.656, 4.414, 8.073], [2.681, 9.436, 0.133], [1.017, 2.988, 1.941]], "Sn": [[3.266, 0.564, 1.038], [8.762, 8.709, 3.022], [1.337, 1.521, 3.502], [0.787, 3.088, 10.691], [9.2, 0.568, 5.773], [10.324, 5.912, 6.834], [9.748, 6.663, 10.429], [0.929, 6.959, 3.586], [2.733, 7.34, 6.666], [8.309, 4.025, 0.709], [3.535, 4.916, 9.341], [6.81, 8.885, 9.031], [3.554, 9.916, 4.27], [6.042, 1.847, 9.569], [0.768, 9.267, 0.937], [2.789, 3.898, 2.56], [10.434, 8.782, 8.254], [5.341, 4.968, 5.913], [8.378, 5.15, 3.775], [8.277, 3.39, 6.97], [7.477, 7.946, 5.941], [5.931, 2.059, 4.61], [8.701, 1.48, 2.457], [4.186, 6.599, 3.446]]}}, "structure_relaxed_by_dft": {"cubic_cell_side_angstrom": 10.699, "positions_angstrom": {"Ga": [[6.801, 7.242, 1.441], [5.008, 10.146, 6.968], [6.688, 5.658, 8.824], [3.109, 8.656, 9.26], [3.233, 1.862, 8.589], [5.314, 4.768, 1.168], [0.5, 3.188, 7.705], [2.692, 3.674, 6.055]], "In": [[6.246, 10.186, 1.534], [9.177, 0.805, 9.471]], "O": [[8.018, 5.584, 10.066], [0.998, 7.116, 5.658], [3.798, 4.832, 7.295], [4.264, 10.093, 2.43], [2.793, 8.118, 3.637], [9.952, 2.292, 6.472], [0.732, 7.358, 0.55], [6.264, 8.493, 0.175], [8.892, 4.939, 5.714], [9.628, 10.476, 7.535], [7.206, 5.384, 1.967], [2.385, 1.609, 10.265], [0.101, 8.689, 2.926], [2.141, 2.262, 7.197], [1.921, 3.289, 4.359], [2.333, 5.84, 2.738], [3.511, 5.96, 5.233], [8.763, 8.269, 9.379], [5.109, 0.788, 0.325], [1.686, 4.171, 9.268], [7.492, 1.736, 5.856], [3.312, 1.885, 2.63], [1.788, 8.895, 7.841], [1.333, 0.25, 1.854], [6.456, 3.28, 0.441], [8.463, 9.666, 4.828], [7.776, 2.408, 8.7], [6.829, 9.583, 6.991], [10.294, 5.569, 3.312], [0.017, 2.128, 9.161], [4.795, 0.976, 8.015], [10.182, 4.688, 0.343], [4.656, 4.525, 3.055], [1.912, 0.154, 4.777], [3.483, 4.327, 0.685], [8.619, 10.312, 1.762], [8.722, 7.44, 1.364], [4.485, 3.103, 9.195], [9.157, 2.073, 0.581], [8.402, 7.132, 4.282], [9.332, 7.72, 6.738], [8.693, 3.445, 2.687], [5.311, 5.616, 10.018], [5.922, 6.768, 5.098], [6.721, 8.589, 2.826], [7.228, 0.082, 9.716], [6.749, 1.246, 2.959], [4.758, 9.147, 8.617], [6.701, 7.174, 7.806], [6.763, 4.011, 4.658], [4.49, 3.134, 5.513], [3.127, 6.867, 8.664], [6.601, 4.469, 7.404], [4.986, 6.711, 1.66], [10.04, 1.15, 3.928], [5.004, 0.311, 5.178], [1.136, 4.624, 6.607], [10.655, 9.991, 9.974], [3.914, 8.843, 6.015], [0.148, 6.796, 8.64], [9.644, 4.418, 8.07], [2.68, 9.426, 0.161], [1.011, 2.983, 1.944]], "Sn": [[3.265, 0.563, 1.052], [8.753, 8.696, 3.016], [1.332, 1.527, 3.509], [0.797, 3.088, 10.683], [9.183, 0.569, 5.771], [10.313, 5.915, 6.825], [9.747, 6.654, 10.419], [0.931, 6.949, 3.59], [2.748, 7.289, 6.685], [8.307, 4.015, 0.703], [3.536, 4.919, 9.345], [6.81, 8.878, 9.021], [3.539, 9.899, 4.275], [6.031, 1.847, 9.55], [0.761, 9.265, 0.949], [2.786, 3.893, 2.559], [10.433, 8.78, 8.246], [5.343, 4.97, 5.886], [8.376, 5.139, 3.773], [8.271, 3.386, 6.963], [7.475, 7.944, 5.929], [5.908, 2.061, 4.59], [8.7, 1.475, 2.457], [4.17, 6.601, 3.423]]}}, "run_times": ["r²SCAN response to a field in our DFT code, 4 runs (97 to 102 atoms): 28 to 37 s each on one H100."]}